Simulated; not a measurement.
{"formula": "V4GaC3", "space_group": "P6_3/mmc", "property": "core-level shift in X-ray photoemission", "of": {"line": "Ga 2p", "reference": "gallium, in space group 64"}, "method": {"name": "r²SCAN without spin–orbit coupling, with a core electron lifted to the Fermi level on one atom in a supercell of 144 atoms, and the valence electrons relaxed (ΔSCF). Our own script subtracts the reference crystal's result", "program": "VASP 6.6.1", "known_error": "In our tests on 43 lines of metals it missed the measured shifts by 0.3 eV on average, and Pd's and Pt's in intermetallics were about 0.6 too high."}, "notes": ["A positive shift is a higher binding energy than the reference's. The initial-state part is from the level's depth in the ground state, and the screening part is positive where the hole is screened less well than in the reference. Satellites, vibrations and surfaces are left out.", "The level's depth is from the crystal's own cell, and the screening part from two runs of the supercell with the same settings, with the hole and without. There the hole's atom is a species of its own, and the others may have softer PAW files.", "The reference was calculated at its measured structure."], "structure": {"cell": {"a": 2.916, "c": 22.451}, "sites": [["V", "4e", 0, 0, 0.1557], ["V", "4f", "1/3", "2/3", 0.0549], ["Ga", "2c", "1/3", "2/3", 0.25], ["C", "2a", 0, 0, 0], ["C", "4f", "1/3", "2/3", 0.6088]], "relaxed_in": "r²SCAN", "starting_structure": "a calculated one, made by putting other elements into a structure from the Materials Project or the Crystallography Open Database and relaxing it with the learned potential PET-OMat"}, "values": {"binding_energy_from_the_fermi_level_eV": 1116.37, "binding_energy_shift_eV": -0.03, "initial_state_part_eV": -0.14, "screening_part_eV": 0.11, "counted_from": "the Fermi level", "reference_counted_from": "the Fermi level"}, "ground_state": {"method": "r²SCAN", "program": "our DFT code", "energy_above_hull_meV_per_atom": 0, "magnetic_order": "none"}, "run_times": {"this_property": ["VASP, r²SCAN ground state with its core levels, 2 runs: 2.0 min (4 atoms, 2,700 k-points) and 7.3 min (16 atoms, 867 k-points) on 16 vCPUs (AMD EPYC).", "VASP, r²SCAN ΔSCF core-level binding energy from a ground state and a core-hole run, 2 runs: 2.7 min (32 atoms, 36 k-points) and 3.2 h (144 atoms, 32 k-points) on 16 vCPUs.", "Together these used 55 vCPU-hours.", "Its runs, timed or not, include those on its reference."]}}